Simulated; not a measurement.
{"formula": "EuBiV2O8", "space_group": "I-4m2", "property": "magnetic ground state among collinear orders", "method": {"name": "r²SCAN", "program": "dft", "known_error": "On compounds whose moments are Eu's in our tests, it told rightly whether a magnet has a net moment or is an antiferromagnet in 40 of 65, gave a net moment to 25 of the 51 antiferromagnets, and gave moments to all 6 that have no magnetic order. Its competing phases and elements may have used any of our builds. Put on one zero, their energies agreed within 0.13 meV per atom in nine of ten, but about one magnetic run in fifty ended in another state."}, "notes": ["The moments are spins alone, and a site's is that within a sphere whose radius is about 0.4 of its atom's shortest bond.", "The values with spin–orbit coupling rest on a further run, with no atom moved and the spins started along c. All the others leave it out.", "r²SCAN puts Eu's filled 4f levels too high, which narrows the gap of a compound of divalent Eu or closes it, and its volume can be 5% too small. It also binds trivalent Eu too weakly, by about 0.6 eV for each Eu atom beyond its usual error, in our test against measurement.", "Beside the open 4f shell of trivalent Ce, Eu or Yb, the gap in r²SCAN usually opens at the 4f levels, and was 4 to 8 times too narrow in our tests on five oxides."], "caution": "Some of these results are doubtful; see the notes after them.", "structure": {"cell": {"a": 7.284, "c": 6.401}, "sites": [["Eu", "2a", 0, 0, 0], ["Bi", "2c", 0, 0.5, 0.25], ["V", "2b", 0, 0, 0.5], ["V", "2d", 0, 0.5, 0.75], ["O", "8i", 0.1799, 0, 0.6714], ["O", "8i", 0.3185, 0, 0.0798]], "relaxed_in": "r²SCAN", "starting_structure": "a calculated one from the Materials Project"}, "values": {"magnetic_order": "antiferromagnetic", "kind_of_order_is_decided_in_this_method": false, "net_moment_μB_per_formula_unit": 0.0, "site_moments_μB": {"Eu": [5.95, -5.95]}, "with_spin_orbit": {"sizes_of_spin_moments_μB": {"Eu": 5.91}}, "without_it_on_the_same_k_points": {"sizes_of_spin_moments_μB": {"Eu": 5.95}}, "list_of_orders_from_another_structure_or_filling": [{"order": "the ground state's order (spins opposed in half of the Eu–Eu pairs at 6.06 Å, none at 6.40 Å and all at 7.28 Å)", "energy_meV_per_magnetic_atom": -184}, {"order": "spins opposed in half of the Eu–Eu pairs at 6.06 Å, all at 6.40 Å and half at 7.28 Å", "energy_meV_per_magnetic_atom": -148}, {"order": "spins opposed in all of the Eu–Eu pairs at 6.06 Å, none at 6.40 Å and none at 7.28 Å", "energy_meV_per_magnetic_atom": -70}, {"order": "parallel spins", "energy_meV_per_magnetic_atom": 0}]}, "ground_state": {"method": "r²SCAN", "program": "dft", "energy_above_hull_meV_per_atom": 2}, "notes_on_the_results": {"notes": ["By their coarse meshes of k-points, the list's energies can be several meV off.", "The runs in the list of orders had another structure, spin state or filling of the orbitals than the ground state, so their energies don't measure the coupling of its spins.", "Its Eu has a moment of about 6 μB, which marks it as trivalent, or nearly so. The real trivalent ion has no moment in its ground state, since its orbital moment, which is left out here, cancels its spin. r²SCAN also puts its one empty majority-spin 4f level at or just above the Fermi level, which closes any real gap or makes it far too narrow.", "The magnetic order is undecided, since the states that were compared may fill their orbitals differently. The values are for the one that ends lowest. Spins are opposed in half of the Eu–Eu pairs at 6.06 Å and in none at 6.40 Å. The spins form alternating (110) layers, 5.2 Å apart. With its spins parallel, the net moment is 6.00 μB per formula unit, which counts the spin outside the spheres too.", "This is the lowest state found from 15 collinear starts. The list's distances and energies, per Eu, are from rougher runs with fewer k-points, on the structure to which parallel spins first relaxed. With the full k-points, and relaxed only where that promised a gain, this state lies 100 meV per Eu below parallel spins. Relaxing this order promised next to no gain, so its structure is the one to which the parallel start relaxed. The list leaves out further states, from −70 up. In the list, the state at 0 is a metal.", "In our runs on such 4f spins, the parallel order and the best opposed one mostly lie within a few meV, so a difference this large probably comes from another filling of the 4f orbitals. So the order is in doubt.", "Parallel spins gain 84 meV per Eu on leaving the crystal's symmetry, under which the electrons share a degenerate level's orbitals equally. That comes from filling some of those orbitals rather than others, together with the distortion, and mostly from the filling if the atoms hardly move. The comparison of the orders allows for it.", "Spin–orbit coupling, which the search of orders leaves out, splits an f shell's levels by itself, so the real crystal may gain nothing by distorting."]}}